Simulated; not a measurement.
{"formula": "Ti3VC2", "space_group": "Imma", "property": "electric field gradients and quadrupole couplings", "method": {"name": "r²SCAN", "program": "dft", "known_error": "In our tests on 74 crystals, none a known magnet or with a U, 83 quadrupole couplings lay typically 10% from the measured ones, but small ones can be far off, and in four salts with nearly degenerate d orbitals Fe's Mössbauer splittings were mostly 1.6 to 3 times too large."}, "notes": ["The gradients are for atoms at rest. Vzz is the tensor's principal value of largest size. A coupling is the size of eQVzz/h, for the isotope's tabulated quadrupole moment Q (Stone, IAEA, INDC(NDS)-0833, 2021). A site's number counts its element's sites in the structure's order.", "The gradients are those of the magnetic state, whose order, uneven filling of the orbitals or slight distortion can give a site a gradient or an asymmetry that the structure's symmetry forbids. Where it makes a site's atoms differ, the largest is given. An NQR line leaves out the hyperfine field of that order, which would split it."], "caution": "Some of these results are doubtful; see the notes after them.", "structure": {"cell": {"a": 6.159, "b": 7.133, "c": 6.87}, "sites": [["Ti", "4e", 0, 0.25, 0.0434], ["Ti", "8g", 0.25, 0.5468, 0.25], ["V", "4e", 0, 0.25, 0.4451], ["C", "4c", 0.25, 0.25, 0.25], ["C", "4e", 0, 0.25, 0.7387]], "relaxed_in": "r²SCAN", "starting_structure": "a calculated one from the Alexandria database"}, "values": {"sites": {"Ti1": {"Vzz_1e21_V_per_m2": 7.79, "asymmetry": 0.93, "isotope": "49Ti", "quadrupole_coupling_size_MHz": 46.5, "highest_NQR_line_MHz": 9.04}, "Ti2": {"Vzz_1e21_V_per_m2": 7.06, "asymmetry": 0.79, "isotope": "49Ti", "quadrupole_coupling_size_MHz": 42.2, "highest_NQR_line_MHz": 8.44}, "V": {"Vzz_1e21_V_per_m2": 8.75, "asymmetry": 0.79, "Vzz_axis": "along b", "isotope": "51V", "quadrupole_coupling_size_MHz": 11.0, "highest_NQR_line_MHz": 2.2}, "C1": {"Vzz_1e21_V_per_m2": -0.53, "asymmetry": 0.54}, "C2": {"Vzz_1e21_V_per_m2": 0.43, "asymmetry": 0.66}}}, "ground_state": {"method": "r²SCAN", "program": "dft", "energy_above_hull_meV_per_atom": 66, "magnetic_order": "antiferromagnetic"}, "notes_on_the_results": {"notes": ["By Löwdin's projections, V's d orbitals hold 3.84 electrons, and dxy + dx²−y² − (dxz + dyz)/2 − dz² is +0.05, with z along the axis of Vzz. These counts move charge from anions to cations, so they compare only between sites with like neighbours, and to about 0.03 electron. A positive imbalance makes Vzz more positive, but uneven p orbitals, which aren't counted, often outweigh it.", "At Ti1, Ti2, C1 and C2, a coarser mesh of k-points may change the gradient by up to a quarter, or by 0.04 × 10²¹ V/m² where it is small.", "Where the asymmetry is near 1, Vzz's sign and axis say little.", "The remaining notes are on the crystal's structure and ground state.", "Only some starts reach its moments, and DFT often gives such a metal moments that the real one lacks, so this one's may not be real."]}, "run_times": {"this_property": ["r²SCAN single point with electric field gradients, 2 runs (12 atoms, spin-polarised): 76 s (576 k-points) and 2.0 min (11×11×11 k-mesh) on 16 vCPUs.", "r²SCAN single point (12 atoms, 9×9×9 k-mesh, spin-polarised): 84 s on 16 vCPUs (Intel Xeon).", "Together these used 74 vCPU-minutes."]}}